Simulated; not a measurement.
{"formula": "Mg6PtBi2", "space_group": "P-62m", "property": "electric field gradients and quadrupole couplings", "method": {"name": "r²SCAN", "program": "dft", "known_error": "These runs use's own PAW data, which differ from the ground state's."}, "notes": ["Spin–orbit coupling is left out, which can move the gradients at and beside Pt and Bi. In our tests it moved some heavy elements' by next to nothing, and Bi's in Bi₂Se₃ by over half.", "We haven't compared a gradient at Pt with measurement, so the known error doesn't cover it."], "caution": "Some of these results are doubtful; see the notes after them.", "values": {"sites": {"Mg1": {"Vzz_1e21_V_per_m2": -1.28, "asymmetry": 0.02, "isotope": "25Mg", "quadrupole_coupling_size_MHz": 6.14, "highest_NQR_line_MHz": 1.84}, "Mg2": {"Vzz_1e21_V_per_m2": 0.97, "asymmetry": 0.55, "isotope": "25Mg", "quadrupole_coupling_size_MHz": 4.67, "highest_NQR_line_MHz": 1.33}, "Pt": {"Vzz_1e21_V_per_m2": 18.5, "asymmetry": 0.0}, "Bi": {"Vzz_1e21_V_per_m2": 4.89, "asymmetry": 0.0, "Vzz_axis": "along c", "isotope": "209Bi", "quadrupole_coupling_size_MHz": 49.9, "highest_NQR_line_MHz": 8.32}}}, "structure": {"cell": {"a": 7.61, "c": 4.12}, "sites": [["Mg", "3f", 0.3592, 0, 0], ["Mg", "3g", 0.7682, 0, 0.5], ["Pt", "1a", 0, 0, 0], ["Bi", "2d", "1/3", "2/3", 0.5]], "relaxed_in": "r²SCAN", "starting_structure": "a calculated one from the Alexandria database"}, "ground_state": {"method": "r²SCAN", "program": "dft", "energy_above_hull_meV_per_atom": 21, "magnetic_order": "none"}, "notes_on_the_results": {"notes": ["The gradients are for atoms at rest. Vzz is the tensor's principal value of largest size. A coupling is the size of eQVzz/h, for the isotope's tabulated quadrupole moment Q (Stone, IAEA, INDC(NDS)-0833, 2021, and for Bi arXiv:2503.19488). A site's number counts its element's sites in the structure's order.", "By Löwdin's projections in the DFT code, Bi's p orbital along the axis of Vzz holds 1.56 electrons, and the two across it 1.61 each on average. These counts move charge from anions to cations, so they compare only between sites with like neighbours, and to about 0.03 electron. In our tests an imbalance of under 0.2 electron followed the gradient poorly.", "The gradient at Pt is what is left of large parts that cancel.", "At Mg1, Mg2 and Pt, a coarser mesh of k-points may change the gradient by up to a quarter, or by 0.04 × 10²¹ V/m² where it is small."]}, "run_times": {"this_property": ["r²SCAN single point with electric field gradients (9 atoms, 2,420 k-points): 3.2 min on 4 vCPUs (Intel Xeon).", "r²SCAN single point with electric field gradients on a coarser k-mesh as a check (9 atoms, 1,296 k-points): 2.4 min on 4 vCPUs (Intel Xeon).", "r²SCAN single point (9 atoms, 588 k-points): 29 s on 4 vCPUs (AMD EPYC).", "Together these used 24 vCPU-minutes."]}}